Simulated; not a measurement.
{"formula": "ZnSnO2", "space_group": "C2/m", "property": "spin–orbit splittings at the band edges", "method": {"name": "r²SCAN with spin–orbit coupling", "program": "dft", "known_error": "In our tests on 11 semiconductors with no atom heavier than tellurium, r²SCAN's split-off energies were typically 5% under the measured ones (in Carrier and Wei, arXiv:cond-mat/0403409), while its gaps are usually too narrow, and its spin splittings have had only one test against measurement (Sakano et al., arXiv:1205.3005)."}, "notes": ["The bands, and so the gap, were made self-consistent with spin–orbit coupling, with no atom moved.", "The crystal has an inversion, which with time reversal keeps every level twofold, so no band's spins are split.", "Coordinates of k are in the reciprocal axes of the conventional cell.", "The remaining notes are on the crystal's structure and ground state.", "The gap of an oxide of Zn, Cd, In or tetravalent Sn in r²SCAN is often half the real one."], "caution": "The crystal's structure or ground state is in some doubt; see the notes after the results.", "values": {"r²SCAN_gap_without_the_coupling_eV": 1.93, "r²SCAN_gap_with_the_coupling_eV": 1.92, "valence_top_at": "near k = (0.97, 0.42, −0.56)", "conduction_bottom_at": "near k = (0.69, 0, −0.05)", "valence_spin_splitting_meV": 0, "valence_spin_splitting_coefficient_α_eV_Å": 0, "conduction_spin_splitting_meV": 0, "conduction_spin_splitting_coefficient_α_eV_Å": 0}, "structure": {"cell": {"a": 16.065, "b": 3.383, "c": 11.895, "beta": 130.9}, "sites": [["Zn", "4i", 0.0848, 0, 0.1935], ["Zn", "4i", 0.1843, 0, 0.5887], ["Sn", "4i", 0.3209, 0, 0.9442], ["Sn", "4i", 0.4839, 0, 0.3318], ["O", "4i", 0.0752, 0, 0.976], ["O", "4i", 0.0879, 0, 0.3661], ["O", "4i", 0.3351, 0, 0.7736], ["O", "4i", 0.392, 0, 0.4347]], "relaxed_in": "r²SCAN", "starting_structure": "a calculated one from the Alexandria database"}, "ground_state": {"method": "r²SCAN", "program": "dft", "energy_above_hull_meV_per_atom": 128, "magnetic_order": "none"}, "notes_on_the_results": {"notes": ["Without the coupling, neither edge is a threefold level that lies clear of the other bands, so no split-off energy is given.", "The remaining notes are on the crystal's structure and ground state.", "The crystal's relaxation began in space group P-1 with 16 atoms in the primitive cell, and ended within 0.03 Å of the higher symmetry of space group C2/m.", "Learned potentials relaxed some other structures of this formula and put them higher, and DFT didn't calculate them, so one may still be lower."]}, "run_times": {"this_property": ["r²SCAN+SOC single point with band energies (16 atoms, 48 k-points, with a search for the band edges over many further k-points): 21 s on 16 vCPUs (AMD EPYC)."]}}